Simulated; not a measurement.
{"formula": "CrF2", "space_group": "P2_1/c", "property": "relaxed structure and ground state", "method": {"name": "SCAN", "program": "VASP 6.6.1", "in_general": "The crystal is relaxed with density functional theory in VASP, a plane-wave PAW code, using SCAN, a meta-GGA functional, with spin. DFT starts from a learned potential's guess (PET-MAD or PET-OMat) where that lies near the starting structure, and from the starting structure too where the guess goes far. A few collinear magnetic orders are tried wherever a moment survives, and the relaxation keeps the starting symmetry unless such an order lowers it. All this is at 0 K, for perfectly ordered crystals, without zero-point energy, spin–orbit coupling, a Hubbard U or long-range dispersion forces. VASP gives the energies, forces and stresses, and our own optimiser moves the atoms and the cell, with the stress corrected for the finite cutoff."}, "caution": "Some of these results are doubtful; see the notes after them.", "structure": {"cell": {"a": 3.602, "b": 4.624, "c": 5.492, "beta": 121.9}, "sites": [["Cr", "2a", 0, 0, 0], ["F", "4e", 0.2455, 0.1963, 0.7954]], "relaxed_in": "SCAN", "starting_structure": "a measured one from the Crystallography Open Database", "before_relaxation": {"space_group": "P2_1/c", "cell": {"a": 3.505, "b": 4.718, "c": 5.561, "beta": 122.27}, "sites": [["Cr", "2a", 0, 0, 0], ["F", "4e", 0.253, 0.203, 0.797]]}}, "values": {"volume_Å3_per_atom": 12.94, "density_g_per_cm3": 3.85, "formation_energy_eV_per_atom": -2.71, "band_gap_eV": 2.03, "least_direct_gap_eV": 2.11, "magnetic_order": "antiferromagnetic", "net_spin_moment_μB_per_formula_unit": 0.0, "largest_atomic_spin_moment_μB": 3.07}, "measured": ["Measured at an unlisted temperature: a = 3.505 Å, b = 4.718 Å, c = 5.561 Å and β = 122.27° (Wyckoff, Crystal Structures, volume 1, 1963; COD 9009095). The relaxed volume is 0.1% smaller. In the measured cell, the relaxed fractional coordinates put every atom within 0.04 Å of its measured place."], "notes_on_the_results": {"notes": ["Relaxed CrF₂: space group P2_1/c, 6 atoms in the primitive cell, 12.94 Å³ per atom, 3.85 g/cm³", "Neighbours: Cr has 6 F (2 at 1.97, 2 at 1.98 and 2 at 2.50 Å) [CrF₆ octahedron, uneven bonds, angles 73 to 107°]. F has 3 Cr (1 at 1.97, 1 at 1.98 and 1 at 2.50 Å, the nearest two 131° apart). The shortest Cr–Cr distance is 3.59 Å.", "The strongest bonds, judged by their lengths, form a three-dimensional network, which would be layers without the Cr–F bonds of 2.50 Å or more.", "Formation energy: −2.710 eV per atom, from antiferromagnetic bcc Cr (space group Im-3m) and F₂ molecules.", "Magnetism: undecided, since the lowest states are too close to rank with confidence. One has a net moment of 4.0 μB per formula unit, and the results here are for another, which is antiferromagnetic, with no net moment. Spins are opposed in 1/3 of the Cr–Cr pairs at 3.59 Å and in half at 3.93 Å. The spins form alternating (011) layers, 3.3 Å apart. The moments within atomic spheres, whose radii are about 0.4 of each atom's shortest bond and so grow with it, are Cr ±3.07, F ±0.03 μB.", "This is the lowest state found from ten collinear starts. On the structure relaxed from parallel spins, rougher runs with fewer k-points give the states these energies in meV per Cr, by the share of Cr–Cr pairs that are opposed: 2/3 at 3.60 Å, all at 4.64 Å and all at 4.72 Å, −12.7; this order (1/3 at 3.60 Å, all at 4.64 Å and all at 4.72 Å), −12.6; all at 3.60 Å, none at 4.64 Å and all at 4.72 Å, −8.6; 1/3 at 3.60 Å, all at 4.64 Å and none at 4.72 Å, −7.5; parallel, 0. With each relaxed and with the full k-points, this state lies 1.7 meV per Cr below parallel spins. The order that is lowest in the list has no final run to set against this one, so the pattern of the opposed spins is in doubt. The gap depends on the order: in SCAN and on the same k-points, the other state, with a net moment of 4.0 μB per formula unit, has a gap that is 0.15 eV narrower. The list leaves out further states, from −7.1 up.", "This order strains the crystal by up to 0.2%, which is averaged out in the structure above.", "Band gap (SCAN): 2.03 eV, indirect. The least direct gap is 2.11 eV. That is in the zone of the magnetic cell, which is twice as large as the crystal's primitive cell and folds its bands."], "on_the_method": {"caveats": ["The order that is lowest in the list has no final run to set against this one, so the pattern of the opposed spins is in doubt."]}}, "run_times": {"this_calculation": ["VASP, SCAN single point, 17 runs (spin-polarised, light settings): from 2.2 min (6 atoms, 60 k-points) to 9.2 min (12 atoms, 32 k-points) on 4 vCPUs (AMD EPYC), summing to 87 min.", "VASP, SCAN single point (12 atoms, 168 k-points, spin-polarised): 35 min on 16 vCPUs (AMD EPYC).", "The learned potential PET-OMat, finite-difference Hessian to precondition DFT's relaxation, 6 runs: from 8 s (6 atoms) to 17 s (12 atoms) on 4 vCPUs (Intel Xeon), summing to 78 s.", "VASP, SCAN relaxation, 5 runs (spin-polarised): from 11 min (6 atoms, 60 k-points, 7 steps) to 70 min (12 atoms, 30 k-points, 4 steps) on 16 vCPUs (AMD EPYC), summing to 2.1 h.", "VASP, SCAN relaxation, 2 runs (12 atoms, 144 k-points, spin-polarised, 3 steps): 13 to 68 min each on 32 vCPUs (AMD EPYC).", "VASP, SCAN single point with band energies (12 atoms, 144 k-points, bands at 260 k-points, spin-polarised): 37 min on 16 vCPUs (AMD EPYC).", "Together these used 101 vCPU-hours."]}}